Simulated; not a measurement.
{"formula": "K2BeSiSe4", "space_group": "Fddd", "property": "spin–orbit splittings at the band edges", "method": {"name": "r²SCAN with spin–orbit coupling", "program": "dft", "known_error": "In our tests on 11 semiconductors with no atom heavier than tellurium, r²SCAN's split-off energies were typically 5% under the measured ones (in Carrier and Wei, arXiv:cond-mat/0403409), while its gaps are usually too narrow, and its spin splittings have had only one test against measurement (Sakano et al., arXiv:1205.3005)."}, "notes": ["The bands, and so the gap, were made self-consistent with spin–orbit coupling, with no atom moved.", "The crystal has an inversion, which with time reversal keeps every level twofold, so no band's spins are split.", "Coordinates of k are in the reciprocal axes of the conventional cell.", "The remaining notes are on the crystal's structure and ground state.", "The gap in r²SCAN+rVV10 is typically 20 to 30% too narrow, by our tests."], "values": {"r²SCAN_gap_without_the_coupling_eV": 2.6, "r²SCAN_gap_with_the_coupling_eV": 2.59, "valence_top_at": "Γ", "conduction_bottom_at": "near k = (0.31, 0.98, 0.98)", "valence_spin_splitting_meV": 0, "valence_spin_splitting_coefficient_α_eV_Å": 0, "conduction_spin_splitting_meV": 0, "conduction_spin_splitting_coefficient_α_eV_Å": 0}, "structure": {"origin_choice": 2, "cell": {"a": 5.635, "b": 13.182, "c": 23.44}, "sites": [["K", "16g", 0.125, 0.125, 0.306], ["Be", "8a", 0.125, 0.125, 0.125], ["Si", "8b", 0.125, 0.125, 0.625], ["Se", "32h", 0.1239, 0.2796, 0.428]], "relaxed_in": "r²SCAN+rVV10", "starting_structure": "a calculated one from the Alexandria database"}, "ground_state": {"method": "r²SCAN+rVV10", "program": "dft", "energy_above_hull_meV_per_atom": 34, "magnetic_order": "none"}, "notes_on_the_results": {"notes": ["Without the coupling, neither edge is a threefold level that lies clear of the other bands, so no split-off energy is given."]}, "run_times": {"this_property": ["r²SCAN single point, 2 runs (16 atoms): 11 s (20 k-points) and 31 s (120 k-points) on 4 vCPUs (Intel Xeon).", "r²SCAN single point with band energies, 3 runs (16 atoms, 20 k-points): from 12 s (bands at 42 k-points) to 17 s (bands at 30 k-points) on 16 vCPUs (Intel Xeon), summing to 42 s.", "r²SCAN+SOC single point with band energies (16 atoms, 20 k-points, with a search for the band edges over many further k-points): 20 s on 16 vCPUs (AMD EPYC).", "Together these used 19 vCPU-minutes."]}}